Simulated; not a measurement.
{"step": "Si• + NH₃ → Si–NH₂ + H", "site": "a dangling bond on Si, backed by three O", "place": "3.1 Å into the amorphous SiO₂ from interface 1, Si(001) under SiO₂", "stack": "SiO₂ on Si(001)", "series": ["a molecule that passivates one dangling bond and frees an H atom (at H139, a dangling bond on Si, backed by three O) in a stack of SiO₂ on Si(001), by the molecule", "the step X• + NH₃ → X–NH₂ + H (X is the site's own atom), at the dangling bonds in a stack of SiO₂ on Si(001)"], "model": "The clean cell has 258 atoms and is 12.2 × 12.2 Å in the plane. It repeats 18 Å of Si and 12 Å of amorphous SiO₂, with no vacuum. In the plane the Si has r²SCAN's lattice constant (a = 5.444 Å). The film is one small, fully bonded network of about 2.3 g/cm³, which stands in for the glass. The channel's atoms with one, two and three bonds to O number 2, 6 and 2 at interface 1, and 4, 5 and 2 at interface 2. The cell is one of 48 networks that were annealed by switching bonds under a model of springs, with six H atoms on chosen sorts of site. The learned potential PET-MAD relaxed the lowest, and r²SCAN chose among eight for a low energy, a clean gap, a small field in the channel and a usual density. The cell was aged until 47 anneals and pushes with PET-MAD proposed nothing that r²SCAN put 0.01 eV lower. r²SCAN then relaxed its atoms and its period. A real interface has many local structures, and this is only one.", "method": "Plane-wave PAW DFT in our DFT code, with waves that fade out about a cutoff of 510 eV and end at 561, the one k-point (¼, ¼, ¼) and 0.01 eV of Gaussian smearing. A model of springs sketched routes for this step, with its possible partners and the sides from which they meet. PET-MAD and another learned potential followed those, and proposed 6 routes. The meta-GGA r²SCAN took a single point at each one's top, and relaxed the ends of each, with all atoms free in a fixed lattice. It ran a climbing-image nudged elastic band of five inner images on 2 of them, and the one with about the lowest top is given, with a preference for the named bonds and for low ends. The screened hybrid HSE06 then relaxed that route's ends and band again. The values in the double range-separated hybrid HISS and the long-range corrected hybrid LC-ωPBE are single points on HSE06's structures. The values in r²SCAN+rVV10 and the GGA RPBE are single points on r²SCAN's structures. The periodic images of each stage's fitted dipole are removed by this study's own model of layered dielectrics. Every functional's start, top and end were solved with a search for lower electronic states. This is one step at one site of one model, and another mechanism can be lower. The energies have no vibrations, tunnelling or temperature.", "known_errors": "Against 10 measured activation energies of H₂'s reaction with dangling bonds and of the H's loss, with zero-point terms, HSE06 was 0.35 eV off on average (16% of their size). That missed our marks, but beat predicting no change between like cases. The others' mean misses were: HISS 0.36 eV (17%), r²SCAN 0.39 eV (18%). At the Si and Ge of a channel, its barriers counted from H₂ in the gas were on average 0.33 eV too low (21%), and its energies to free an H atom 0.48 eV too high (18%). Some of the measured barriers count from H₂ dissolved in the oxide, which could move that first error by 0.1 eV (6%) either way. Those are all in Si, SiGe, SiC or SiO₂, and no other material's, passivant's or step's energy was checked. In 162 cases drawn at random, a wider search from another seed found a top over 0.1 eV lower in r²SCAN for 11, by up to 1.05 eV (65% of its barrier). In 124 cases, VASP's r²SCAN barrier on the same structures differed by 0.01 eV on average (0.9%). A site alone was relaxed once from the clean stack's structure, with no search for lower forms. ", "notes": ["In HSE06 and r²SCAN the step between the relaxed ends differs from its name, as Si138–N259 is bonded at both ends.", "In r²SCAN another route's end, with the products placed otherwise, lies 0.15 eV under this one's, so the barrier from there is that much higher.", "In HSE06, HISS, LC-ωPBE, r²SCAN, r²SCAN+rVV10 and RPBE the start has an electron in the stack's own bands, or on atoms further from the site. Its energy then may depend on this thin cell, so no barrier or reaction energy uses it."], "conventions": "The reaction energy is the end's less the start's. Each is this route's own local minimum, with the reactants or the products side by side, and their lowest form can lie well under it. Atoms keep their numbers in the clean stack, but for added ones and the site's own H, which follow those, and z runs across the layers. Each near atom is given in one periodic image, so a bond may cross the cell's edge. An IAO charge is an atom's charge in our DFT code's intrinsic atomic orbitals.", "bonds_in_HSE06": {"broken": ["N259–H262"]}, "reverse_barrier_eV": {"HSE06": 0.34, "HISS": 0.49, "LC-ωPBE": 0.51, "r²SCAN": 0.21, "r²SCAN+rVV10": 0.21, "RPBE": 0.12}, "eV over the neutral dangling bond alone and NH₃ in the gas": {"top": {"HSE06": 0.15, "HISS": 0.15, "LC-ωPBE": 0.26, "r²SCAN": -0.15, "r²SCAN+rVV10": -0.38, "RPBE": 0.49}, "end": {"HSE06": -0.18, "HISS": -0.34, "LC-ωPBE": -0.25, "r²SCAN": -0.36, "r²SCAN+rVV10": -0.58, "RPBE": 0.37}}, "paths": {"HSE06": {"distance_along_it_angstrom": [0.0, 0.44, 1.09, 1.6, 2.27, 2.95, 3.67], "uncorrected_energy_eV": [0.0, 0.01, 0.09, 2.04, 1.75, 1.72, 1.71], "lengths_angstrom": {"Si138–N259": [1.83, 1.83, 1.85, 1.72, 1.67, 1.67, 1.66], "N259–H262": [1.02, 1.02, 1.02, 1.57, 2.37, 2.63, 2.8]}}, "r²SCAN": {"distance_along_it_angstrom": [0.0, 0.53, 1.21, 1.72, 2.37, 2.9, 3.6], "uncorrected_energy_eV": [0.0, 0.02, 0.12, 1.87, 1.67, 1.66, 1.66], "lengths_angstrom": {"Si138–N259": [1.83, 1.83, 1.86, 1.72, 1.67, 1.67, 1.67], "N259–H262": [1.02, 1.02, 1.03, 1.63, 2.32, 2.53, 2.79]}}}, "hydrogen's_vibrations_in_r²SCAN": {"moving_atoms_with_all_others_held": ["H262"], "harmonic_modes_per_cm": {"start": [1087, 1148, 3343], "top": ["1042i", 425, 468], "end": [126, 270, 294]}, "zero_point_energy_to_add_eV": {"barrier": {"H": -0.291, "D": -0.206}, "reverse_barrier": {"H": 0.013, "D": 0.009}, "reaction_energy": {"H": -0.303, "D": -0.214}}}, "rates": {"about": "Estimates as (kT/h) exp(−barrier/kT), with any zero-point term above, and with no entropy or tunnelling. They are for atoms that already lie as at that end, so the supply of a reactant isn't in them. A barrier under 0.15 eV has none, nor has a path with no top between its ends, or an end that is held or that lies over a dip. The isotope ratio is from the harmonic partition functions of the modes above. An error of 0.1 eV is a factor of 18 at 125 °C, and of 6 at 400 °C.", "reverse at 125 °C": {"log10_per_second": {"HSE06": 8.5, "HISS": 6.6, "LC-ωPBE": 6.3, "r²SCAN": 10.1, "r²SCAN+rVV10": 10.1}, "spread_in_decades": 3.8, "rate_over_that_with_D_for_every_moving_H": 1.3}, "reverse at 400 °C": {"log10_per_second": {"HSE06": 10.5, "HISS": 9.4, "LC-ωPBE": 9.2, "r²SCAN": 11.5, "r²SCAN+rVV10": 11.5}, "spread_in_decades": 2.3, "rate_over_that_with_D_for_every_moving_H": 1.4}}, "electrons_in_HSE06": {"gap of Si, eV": 1.13, "start": {"iao_charges": {"N259": -0.76, "H260": 0.36, "H261": 0.36, "H262": 0.37, "Si138": 1.79}, "hirshfeld_spins": {"Si104": 0.01, "Si110": 0.01, "Si93": 0.01, "Si102": 0.01}}, "top": {"iao_charges": {"N259": -0.87, "H260": 0.34, "H261": 0.34, "H262": -0.06, "Si138": 1.77}, "hirshfeld_spins": {"H262": 0.48, "N259": 0.16}, "localised orbitals over the valence edge of Si": [{"eV": 1.52, "spin": "up", "filling": 0.9, "largest_shares": {"H262": 0.53, "N259": 0.2}}]}, "end": {"iao_charges": {"N259": -0.99, "H260": 0.32, "H261": 0.32, "H262": 0.01, "Si138": 1.76}, "hirshfeld_spins": {"H262": 0.82}, "localised orbitals over the valence edge of Si": [{"eV": -1.99, "spin": "down", "filling": 1.0, "largest_shares": {"N259": 0.45}}, {"eV": -1.87, "spin": "up", "filling": 1.0, "largest_shares": {"N259": 0.35, "H262": 0.07}}]}}, "ends_in_HSE06": {"start": [{"atom": "N259", "bonds_angstrom": {"H262": 1.02, "H260": 1.032, "H261": 1.039, "Si138": 1.829}, "bond_angles_degrees": [106.3, 108.0, 108.8, 110.0, 111.1, 112.3]}, {"atom": "H260", "bonds_angstrom": {"N259": 1.032}}, {"atom": "H261", "bonds_angstrom": {"N259": 1.039}}, {"atom": "H262", "bonds_angstrom": {"N259": 1.02}}, {"atom": "Si138", "bonds_angstrom": {"O241": 1.59, "O177": 1.599, "O176": 1.602, "N259": 1.829}, "bond_angles_degrees": [102.5, 104.9, 107.2, 111.6, 112.6, 116.8]}], "end": [{"atom": "N259", "bonds_angstrom": {"H260": 1.003, "H261": 1.007, "Si138": 1.663}, "bond_angles_degrees": [114.5, 121.3, 124.0]}, {"atom": "H260", "bonds_angstrom": {"N259": 1.003}}, {"atom": "H261", "bonds_angstrom": {"N259": 1.007}}, {"atom": "H262", "bonds_angstrom": {}}, {"atom": "Si138", "bonds_angstrom": {"O241": 1.618, "O177": 1.629, "O176": 1.645, "N259": 1.663}, "bond_angles_degrees": [105.7, 105.8, 108.3, 109.8, 112.4, 114.8]}]}, "near_atoms_in_HSE06_angstrom": {"start": {"H262": [0.46, 0.02, -0.88], "N259": [1.21, -0.62, -1.11], "H261": [0.98, -1.56, -0.72], "H260": [1.23, -0.7, -2.14], "Si138": [2.84, -0.04, -0.51], "O177": [2.56, 1.06, 0.62], "O213": [-2.33, 1.59, -0.45], "O247": [0.04, 2.65, -1.16], "Si151": [-1.39, 2.93, -0.44], "O246": [-1.6, 0.96, 2.88], "O140": [0.94, -3.33, -0.17], "O256": [0.55, 1.42, -3.35], "O241": [3.47, -1.36, 0.11], "O223": [-1.65, -2.29, 2.64], "Si166": [0.84, 2.8, -2.57], "O176": [3.56, 0.57, -1.8], "O243": [-1.56, -3.68, 0.44], "H141": [1.69, -3.7, -0.67], "O199": [-4.18, -0.31, -0.45], "Si157": [3.56, 1.87, 1.63], "Si152": [-2.53, -3.2, 1.63], "O207": [2.45, 2.9, -2.35], "O230": [-3.74, -2.43, 0.93], "Si165": [-0.24, -4.46, -0.01], "O182": [1.54, -0.67, -4.19], "Si148": [3.87, 2.08, -2.45], "Si123": [1.02, 0.78, -4.79], "Si167": [4.52, -2.22, 1.01], "O183": [2.33, -3.02, -3.42], "O208": [5.06, 1.78, 1.02], "Si122": [2.08, -2.12, -4.79]}, "top, those over 0.1 Å from the start": {"H262": [0.0, 0.0, 0.0], "N259": [1.13, -0.6, -0.91], "H260": [0.77, -0.36, -1.82], "Si138": [2.71, -0.07, -0.5], "O140": [0.97, -3.44, -0.05], "O182": [1.55, -0.66, -4.29]}, "end, those over 0.1 Å from the start": {"H262": [-1.19, -0.76, 0.34], "H261": [0.78, -1.45, -0.62], "H260": [0.75, -0.32, -1.88], "Si138": [2.7, -0.08, -0.54], "O140": [0.95, -3.45, 0.08], "O243": [-1.59, -3.83, 0.48], "H141": [1.67, -3.62, -0.54], "Si165": [-0.23, -4.55, 0.05], "O182": [1.56, -0.64, -4.32]}}, "other_routes_in_r²SCAN": ["Its top lies 0.12 eV over the given one's, and in it Si138–N259 doesn't change as named."], "run_times": ["r²SCAN relaxation in our DFT code (258 atoms): 66 s on 16 vCPUs (AMD EPYC).", "r²SCAN single point with a search for lower states in our DFT code, 2 runs (257 to 258 atoms): 119 to 193 s each on 16 vCPUs (AMD EPYC).", "sketches of the reaction's routes from a model of springs: 5 s on 2 vCPUs (AMD EPYC).", "searches for saddles and their ends with a learned potential, and not DFT (261 atoms): 234 s on one shared H100.", "r²SCAN single point in our DFT code, 6 runs (261 atoms): 109 to 377 s each on 16 vCPUs (AMD EPYC, Intel Xeon).", "r²SCAN relaxation of a reaction's end in our DFT code, 11 runs (257 to 261 atoms): 90 to 1,381 s each on 16 vCPUs (AMD EPYC, Intel Xeon).", "search of the reaction's routes with the learned potential PET-MAD (261 atoms): 1,122 s on 16 vCPUs (AMD EPYC).", "r²SCAN relaxation of a reaction's end in our DFT code, 2 runs (261 atoms): 17 to 30 s each on one H100.", "r²SCAN elastic band in our DFT code, 2 runs (261 atoms): 130 to 136 s each on one H100.", "r²SCAN single point with a search for lower states in our DFT code, 3 runs (261 atoms): 13 to 28 s each on one H100.", "HSE06 relaxation in our DFT code (258 atoms): 20 s on one H100.", "HSE06 single point with a search for lower states in our DFT code, 2 runs (257 to 258 atoms): 34 to 36 s each on one H200.", "HSE06 relaxation of a reaction's end in our DFT code, 2 runs (261 atoms): 24 to 34 s each on one H100.", "HSE06 elastic band in our DFT code (261 atoms): 430 s on one H100.", "HSE06 single point with a search for lower states in our DFT code, 3 runs (261 atoms): 37 to 105 s each on one H100.", "HSE06 relaxation of a reaction's end in our DFT code (257 atoms): 18 s on one H200.", "HISS single point with a search for lower states in our DFT code, 3 runs (261 atoms): 49 to 116 s each on one H100.", "HISS single point with a search for lower states in our DFT code, 2 runs (257 to 258 atoms): 60 to 64 s each on one H200.", "RPBE single point with a search for lower states in our DFT code, 3 runs (261 atoms): 11 to 21 s each on one H100.", "RPBE single point with a search for lower states in our DFT code, 2 runs (257 to 258 atoms): 65 to 100 s each on 16 vCPUs (AMD EPYC).", "r²SCAN+rVV10 single point with a search for lower states in our DFT code, 3 runs (261 atoms): 14 to 27 s each on one H100.", "r²SCAN+rVV10 single point with a search for lower states in our DFT code, 2 runs (257 to 258 atoms): 100 to 189 s each on 16 vCPUs (AMD EPYC).", "LC-ωPBE single point with a search for lower states in our DFT code, 3 runs (261 atoms): 88 to 186 s each on one H100.", "LC-ωPBE single point with a search for lower states in our DFT code, 2 runs (257 to 258 atoms): 83 to 89 s each on one H200.", "r²SCAN displacements of hydrogen in our DFT code, 3 runs (261 atoms): 610 to 1,059 s each on 16 vCPUs (AMD EPYC 9755)."]}